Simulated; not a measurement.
{"formula": "Zr3NiRhIrAl3", "space_group": "P-6", "property": "relaxed structure and formation energy", "method": {"name": "r²SCAN", "program": "dft", "known_error": "On alloys and other crystals with few anions or none in our tests, it missed measured formation enthalpies by 0.05 eV per atom and volumes by 1.5% on average. Its competing phases and elements may have used any of our builds. Put on one zero, their energies agreed within 0.13 meV per atom in nine of ten, but about one magnetic run in fifty ended in another state."}, "notes": ["A learned potential took the relaxation's first steps, and DFT finished it. No distortion of lower symmetry was looked for, except any that an order of spins or orbitals brings, so the crystal may be unstable against one.", "The values with spin–orbit coupling rest on a further run, with no atom moved. All the others leave it out.", "The hull is built from a list of measured and predicted phases of these elements, in the same method. Most of those were relaxed by a learned potential and then loosely by DFT, which in a few left the potential's cell as it was.", "In our tests the cohesive energies of 22 transition metals missed by 0.4 eV per atom on average, and a compound carries its elements' errors in proportion.", "The states at the Fermi level are averaged over about 0.1 eV.", "The formation energy is relative to ω-Zr (lower in r²SCAN than its usual form), ferromagnetic fcc Ni, fcc Rh, fcc Ir and fcc Al.", "Our list of phases has no other structure of this formula, so none was compared."], "values": {"formation_energy_eV_per_atom": -0.876, "energy_above_hull_meV_per_atom": 9, "cohesive_energy_eV_per_atom": 5.88, "band_gap_eV": 0.0, "states_at_fermi_level_per_eV_per_atom": 0.45, "unenhanced_sommerfeld_coefficient_mJ_per_K2_per_mol_of_atoms": 1.06, "density_g_per_cm3": 7.79, "volume_Å3_per_atom": 16.77, "magnetic_order": "none", "formation_energy_with_spin_orbit_eV_per_atom": -0.875, "band_gap_with_spin_orbit_eV": 0.0, "states_at_fermi_level_with_spin_orbit_per_eV_per_atom": 0.46, "dimensions_of_bonding": 3, "is_polar": false, "nearest_neighbours_Å": {"Ni–Al": 2.46, "Ir–Al": 2.73, "Rh–Al": 2.73, "Zr–Ir": 2.76}, "neighbours": {"Zr": "2 Ir at 2.76 Å, 2 Rh at 2.76 Å, 1 Ni at 2.88 Å, 6 Al (2 at 3.02 and 4 at 3.05 Å) and 2 Zr at 3.46 Å", "Ni": "6 Al at 2.46 Å and 3 Zr at 2.88 Å", "Rh": "3 Al at 2.73 Å and 6 Zr at 2.76 Å", "Ir": "3 Al at 2.73 Å and 6 Zr at 2.76 Å", "Al": "2 Ni at 2.46 Å (90° apart), 1 Ir at 2.73 Å, 1 Rh at 2.73 Å, 2 Al at 3.02 Å and 6 Zr (2 at 3.02 and 4 at 3.05 Å)"}, "shortest_distances_of_other_pairs_Å": {"Ni–Ni": 3.46, "Rh–Rh": 3.46, "Ir–Ir": 3.46}, "lowest_mixture_of_other_formulas": [{"formula": "Zr6Ir5Al7", "space_group": "P6_3/mcm", "share_of_atoms": 0.4, "formation_energy_eV_per_atom": -1.01, "structure_is_by_analogy": true}, {"formula": "ZrNiAl", "space_group": "P-62m", "share_of_atoms": 0.267, "formation_energy_eV_per_atom": -0.677, "structure_is_from": "the Materials Project"}, {"formula": "Zr3NiRh2Al3", "space_group": "P-62m", "share_of_atoms": 0.2, "formation_energy_eV_per_atom": -0.845, "structure_is_from": "OQMD"}, {"formula": "Rh2ZrAl", "space_group": "I4/mmm", "share_of_atoms": 0.089, "formation_energy_eV_per_atom": -1.044, "structure_is_from": "OQMD"}, {"formula": "ZrRh", "space_group": "Pnma", "share_of_atoms": 0.044, "formation_energy_eV_per_atom": -0.871, "structure_is_from": "the Materials Project"}], "energy_above_that_mixture_meV_per_atom": 9}, "structure": {"cell": {"a": 7.099, "c": 3.458}, "sites": [["Zr", "3j", 0.4053, 0.0001, 0], ["Ni", "1a", 0, 0, 0], ["Rh", "1d", "1/3", "2/3", 0.5], ["Ir", "1f", "2/3", "1/3", 0.5], ["Al", "3k", -0.0001, 0.7544, 0.5]], "relaxed_in": "r²SCAN", "before_relaxation": {"source": "a calculated one from the Open Quantum Materials Database", "space_group": "P-6", "cell": {"a": 7.093, "c": 3.506}, "sites": [["Zr", "3j", 0.4042, 0.0003, 0], ["Ni", "1a", 0, 0, 0], ["Rh", "1d", "1/3", "2/3", 0.5], ["Ir", "1f", "2/3", "1/3", 0.5], ["Al", "3k", 0, 0.7533, 0.5]]}}, "notes_on_the_results": {"notes": ["No lower state came from starting with parallel spins."]}, "run_times": {"relaxation_and_ground_state": ["The learned potential PET-OMat, first guess at the structure, which DFT may not use (9 atoms): 13 s on 4 vCPUs (AMD EPYC).", "r²SCAN single point, 5 runs (9 atoms): from 9 s (250 k-points, light settings) to 14 s (250 k-points, spin-polarised, light settings) on 4 vCPUs (AMD EPYC), summing to 59 s.", "r²SCAN relaxation, 2 runs (9 atoms): 9 s (297 k-points, 5 steps) and 16 s (686 k-points, 6 steps) on 16 vCPUs (AMD EPYC).", "r²SCAN single point with band energies (9 atoms, 396 k-points, bands at 204 k-points): 12 s on 16 vCPUs (AMD EPYC).", "r²SCAN single point with density of states (9 atoms, 144 k-points, 1,152-point k-mesh for the density of states): 15 s on 4 vCPUs (AMD EPYC).", "r²SCAN+SOC single point with density of states (9 atoms, 144 k-points, 1,152-point k-mesh for the density of states): 27 s on 16 vCPUs (Intel Xeon).", "Together these used 23 vCPU-minutes."]}}